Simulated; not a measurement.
{"material": "amorphous Zn₀.₆Ba₀.₄O₁ on GaN", "family": "amorphous insulators on GaN and silicon carbide", "design": {"channel": "GaN", "host": "Zn", "guest": "Ba", "share": 0.4, "nitrogen": 0}, "what": "one cell of amorphous Zn₀.₆Ba₀.₄O₁", "formula": "Ba23Zn34O57", "method": "Quenched from the melt with the learned potential PET-MAD, which also gave the vibrations, and relaxed with its cell in r²SCAN (our DFT code). The gap with vibrations is from one snapshot, so its difference from the gap at rest is noisy. A gap is at Γ. It passes over one filled level for every 20 anions, and up to as many empty ones that are spread over fewer than ten atoms. The optical permittivity is from r²SCAN in VASP.", "check_against_measurements": {"summary": "Barriers for holes were compared with 18 photoemission values from three groups, mostly of simple oxides on GaN. A change of insulator within one group's values was 0.63 eV off, against 1.03 eV for predicting no change, but among the metal oxides alone it was hardly better than predicting no change. Barriers for electrons failed the same check (1.6 eV off, no better than no change), and oxynitrides, the interface's own dipole and the other properties are unchecked.", "properties": {"barrier for holes": {"bar": "missed, with an error in a change of 0.63 eV, where 0.5 was allowed and predicting no change gives 1.03", "least_change_taken_as_resolved": "0.65 eV"}}, "failed": {"barrier for electrons": "an error in a change of 1.63 eV, against a bar of 0.50 and 1.60 for predicting no change"}}, "known_limit": "Against 12 measured cases on GaN and SiC, ten of this method's conduction edges were within about 0.8 eV, as often high as low. MgO's was about 3 eV too low, and that of an oxide of Al and Ti 1.5 eV too high. So a change in the barrier for electrons between insulators was no better than predicting none.", "caveats": ["By our own rule, a cell is partly crystallised if its cations' strongest Bragg peak is over half a perfect crystal's. Glassy ones have 0.15 to 0.4 of it, and some lie between.", "The hybrid's gaps of these glasses can miss those of real films by about 2 eV either way. Silica's is 9.9 eV against a measured 8.9 (Afanas'ev and Stesmans, 2000), and MgO's barriers on GaN are 2.3 eV for holes and 0.1 for electrons, against a measured 1.2 and 2.8 (Supardan and colleagues, 2019)."], "quench_ps": 14.1, "partly_crystallised": false, "density_g_cm3": 5.078, "optical_permittivity_zz": 3.56, "gap_ev": {"r2scan": 2.092, "hse06": 3.115, "dielectric_dependent_pbe0": 4.108, "dielectric_dependent_pbe0_with_vibrations": 3.923}, "cations": {"Ba": {"anions_around": 5.435, "median_bond_angstrom": 2.689}, "Zn": {"anions_around": 3.706, "median_bond_angstrom": 1.961}}, "largest_force_left_ev_angstrom": 0.047, "structure_from_learned_potential": {"lattice_angstrom": [[12.726, 0.0, 0.0], [0.0, 12.726, 0.0], [0.0, 0.0, 12.726]], "sites_fractional": [["Zn", 0.4781, 0.0338, 0.5753], ["Ba", 0.4696, 0.4834, 0.7689], ["Ba", 0.765, 0.2281, 0.1231], ["Ba", 0.5003, 0.1295, 0.3303], ["Zn", 0.1088, 0.8234, 0.3011], ["O", 0.3113, 0.397, 0.906], ["O", 0.1843, 0.2397, 0.0696], ["O", 0.2824, 0.3786, 0.2289], ["Zn", 0.2006, 0.3748, 0.5682], ["Zn", 0.7718, 0.4047, 0.9159], ["O", 0.8907, 0.8035, 0.4869], ["O", 0.7632, 0.8544, 0.2729], ["Ba", 0.219, 0.5727, 0.2765], ["O", 0.7336, 0.5141, 0.8248], ["O", 0.0575, 0.4489, 0.2119], ["O", 0.4676, 0.9251, 0.472], ["O", 0.9993, 0.4956, 0.4875], ["O", 0.3531, 0.1065, 0.6268], ["O", 0.0916, 0.0499, 0.6556], ["Ba", 0.8929, 0.0638, 0.6335], ["O", 0.84, 0.826, 0.0112], ["Zn", 0.1526, 0.3555, 0.1571], ["Ba", 0.0747, 0.8716, 0.5495], ["Ba", 0.3423, 0.8884, 0.3156], ["Zn", 0.92, 0.4729, 0.159], ["Zn", 0.2081, 0.1553, 0.205], ["Zn", 0.2651, 0.2422, 0.9373], ["O", 0.143, 0.4587, 0.6942], ["Zn", 0.8369, 0.9735, 0.0031], ["Ba", 0.2594, 0.0326, 0.7694], ["O", 0.7477, 0.4986, 0.5672], ["Zn", 0.6343, 0.594, 0.524], ["Ba", 0.017, 0.7527, 0.0847], ["O", 0.8685, 0.4092, 0.0301], ["O", 0.5376, 0.9632, 0.9783], ["O", 0.2641, 0.4679, 0.4623], ["O", 0.0908, 0.2726, 0.5627], ["Zn", 0.077, 0.1981, 0.6986], ["O", 0.8226, 0.4066, 0.2687], ["Zn", 0.673, 0.2152, 0.6197], ["O", 0.2188, 0.7831, 0.655], ["Ba", 0.9916, 0.3296, 0.3761], ["O", 0.9864, 0.8944, 0.2423], ["Ba", 0.8896, 0.6193, 0.3879], ["Zn", 0.5802, 0.0666, 0.0847], ["O", 0.6067, 0.3314, 0.7016], ["O", 0.5599, 0.2054, 0.1274], ["O", 0.5527, 0.1676, 0.5397], ["O", 0.7087, 0.1248, 0.3054], ["Zn", 0.4287, 0.7246, 0.9139], ["Ba", 0.7395, 0.7226, 0.855], ["O", 0.7987, 0.2273, 0.5251], ["Zn", 0.4975, 0.9009, 0.8473], ["O", 0.6457, 0.5819, 0.3649], ["O", 0.4776, 0.4193, 0.3958], ["O", 0.7182, 0.1111, 0.7338], ["Ba", 0.3413, 0.9859, 0.0465], ["Zn", 0.8827, 0.8903, 0.3592], ["O", 0.7304, 0.0317, 0.0919], ["Zn", 0.4979, 0.5481, 0.3209], ["O", 0.5487, 0.7528, 0.8289], ["O", 0.9348, 0.2313, 0.7589], ["Zn", 0.4083, 0.4698, 0.526], ["O", 0.4931, 0.5731, 0.5928], ["O", 0.7873, 0.8746, 0.7115], ["Zn", 0.2358, 0.3697, 0.7679], ["Zn", 0.6744, 0.9662, 0.7195], ["O", 0.3316, 0.627, 0.846], ["Ba", 0.9434, 0.4115, 0.6513], ["Zn", 0.8036, 0.1275, 0.4135], ["Ba", 0.5497, 0.1779, 0.8375], ["O", 0.343, 0.8592, 0.8615], ["O", 0.5438, 0.9526, 0.2056], ["O", 0.4187, 0.7653, 0.0599], ["Zn", 0.0359, 0.0277, 0.3071], ["O", 0.8958, 0.0937, 0.9462], ["O", 0.5277, 0.9717, 0.7169], ["Ba", 0.4655, 0.7799, 0.6237], ["Zn", 0.2766, 0.7274, 0.085], ["Ba", 0.5964, 0.7903, 0.3589], ["Zn", 0.8129, 0.1728, 0.8418], ["O", 0.3683, 0.1394, 0.925], ["O", 0.5001, 0.5136, 0.1591], ["O", 0.1046, 0.7027, 0.386], ["Zn", 0.484, 0.6618, 0.1515], ["O", 0.3258, 0.0752, 0.2221], ["O", 0.1705, 0.2365, 0.8154], ["O", 0.1967, 0.6096, 0.0496], ["O", 0.3517, 0.2303, 0.4332], ["O", 0.2009, 0.8174, 0.1719], ["O", 0.6325, 0.7251, 0.1184], ["Ba", 0.0087, 0.2535, 0.9525], ["Ba", 0.6806, 0.3718, 0.4179], ["Ba", 0.6984, 0.5294, 0.1581], ["Zn", 0.5655, 0.8553, 0.0854], ["O", 0.7195, 0.2661, 0.92], ["Zn", 0.4151, 0.2391, 0.5744], ["O", 0.9197, 0.0323, 0.4212], ["O", 0.4218, 0.6818, 0.2944], ["O", 0.8738, 0.6373, 0.1688], ["O", 0.352, 0.3647, 0.6452], ["O", 0.6485, 0.7435, 0.5529], ["Ba", 0.2015, 0.1195, 0.4791], ["Ba", 0.1525, 0.6075, 0.5598], ["O", 0.0826, 0.1678, 0.2802], ["Zn", 0.2609, 0.5317, 0.9456], ["Ba", 0.423, 0.3413, 0.0988], ["Zn", 0.7781, 0.8047, 0.5794], ["Zn", 0.3358, 0.3581, 0.3649], ["Zn", 0.6986, 0.4466, 0.6954], ["Zn", 0.7066, 0.9894, 0.2349], ["Zn", 0.7823, 0.7696, 0.1451], ["Zn", 0.268, 0.7496, 0.7836], ["O", 0.1562, 0.9462, 0.3843]]}, "structure_after_r2scan": {"lattice_angstrom": [[13.01, -0.025, 0.183], [-0.025, 12.492, -0.257], [0.183, -0.257, 12.671]], "sites_fractional": [["Zn", 0.48, 0.0328, 0.5777], ["Ba", 0.4682, 0.4876, 0.765], ["Ba", 0.7636, 0.2268, 0.1174], ["Ba", 0.5044, 0.135, 0.3315], ["Zn", 0.116, 0.8205, 0.2979], ["O", 0.3162, 0.3945, 0.904], ["O", 0.1781, 0.2316, 0.0647], ["O", 0.2699, 0.3449, 0.2324], ["Zn", 0.202, 0.3754, 0.5732], ["Zn", 0.7821, 0.4064, 0.9116], ["O", 0.8891, 0.8072, 0.4852], ["O", 0.7644, 0.8584, 0.2728], ["Ba", 0.2216, 0.5637, 0.2772], ["O", 0.7706, 0.5144, 0.8131], ["O", 0.0538, 0.4475, 0.2162], ["O", 0.4647, 0.9204, 0.4729], ["O", 0.9978, 0.5001, 0.497], ["O", 0.3557, 0.1046, 0.635], ["O", 0.0879, 0.049, 0.6546], ["Ba", 0.8922, 0.0683, 0.6281], ["O", 0.848, 0.8219, 0.0101], ["Zn", 0.1409, 0.3468, 0.1564], ["Ba", 0.071, 0.8685, 0.5477], ["Ba", 0.3455, 0.8922, 0.3128], ["Zn", 0.9192, 0.4688, 0.1616], ["Zn", 0.2253, 0.1737, 0.2174], ["Zn", 0.2616, 0.241, 0.9336], ["O", 0.1443, 0.4645, 0.7005], ["Zn", 0.8356, 0.9712, 0.9986], ["Ba", 0.2522, 0.0259, 0.7674], ["O", 0.7431, 0.5076, 0.5582], ["Zn", 0.629, 0.5974, 0.5181], ["Ba", 0.017, 0.745, 0.088], ["O", 0.8731, 0.4038, 0.0286], ["O", 0.5308, 0.9596, 0.9828], ["O", 0.2632, 0.4652, 0.463], ["O", 0.0909, 0.2751, 0.5659], ["Zn", 0.0754, 0.1997, 0.7001], ["O", 0.8226, 0.405, 0.2707], ["Zn", 0.6748, 0.2203, 0.6199], ["O", 0.2049, 0.7897, 0.668], ["Ba", 0.9892, 0.3257, 0.3843], ["O", 0.9933, 0.8903, 0.2449], ["Ba", 0.8905, 0.6145, 0.39], ["Zn", 0.5778, 0.0665, 0.0849], ["O", 0.6084, 0.343, 0.7028], ["O", 0.5632, 0.2084, 0.1334], ["O", 0.5522, 0.1697, 0.5486], ["O", 0.7105, 0.1315, 0.3054], ["Zn", 0.4273, 0.7277, 0.911], ["Ba", 0.7377, 0.7252, 0.8579], ["O", 0.798, 0.2338, 0.5254], ["Zn", 0.499, 0.9021, 0.8462], ["O", 0.6377, 0.579, 0.3583], ["O", 0.4715, 0.4134, 0.3846], ["O", 0.7189, 0.1162, 0.7307], ["Ba", 0.3349, 0.988, 0.0449], ["Zn", 0.8837, 0.891, 0.3562], ["O", 0.7225, 0.0224, 0.0864], ["Zn", 0.4943, 0.544, 0.3137], ["O", 0.5478, 0.7474, 0.8249], ["O", 0.9333, 0.235, 0.7611], ["Zn", 0.4056, 0.4694, 0.5203], ["O", 0.4898, 0.5743, 0.5873], ["O", 0.7869, 0.8738, 0.7137], ["Zn", 0.2352, 0.3751, 0.7713], ["Zn", 0.677, 0.9676, 0.7202], ["O", 0.3252, 0.6281, 0.8511], ["Ba", 0.9465, 0.4192, 0.6655], ["Zn", 0.8049, 0.1295, 0.4098], ["Ba", 0.5435, 0.1821, 0.8297], ["O", 0.3476, 0.8595, 0.8551], ["O", 0.5474, 0.9521, 0.2115], ["O", 0.4189, 0.7623, 0.0608], ["Zn", 0.0446, 0.0279, 0.3083], ["O", 0.8834, 0.1007, 0.9479], ["O", 0.5335, 0.9747, 0.7188], ["Ba", 0.4641, 0.7816, 0.6245], ["Zn", 0.2787, 0.7261, 0.0894], ["Ba", 0.5953, 0.7915, 0.3554], ["Zn", 0.8068, 0.1791, 0.8427], ["O", 0.37, 0.1432, 0.9265], ["O", 0.5013, 0.5066, 0.1493], ["O", 0.1107, 0.6994, 0.3828], ["Zn", 0.4858, 0.6571, 0.1437], ["O", 0.3362, 0.0817, 0.2228], ["O", 0.1697, 0.2388, 0.8135], ["O", 0.2004, 0.6019, 0.0637], ["O", 0.3559, 0.2263, 0.4407], ["O", 0.2032, 0.8296, 0.1659], ["O", 0.6357, 0.7228, 0.1094], ["Ba", 0.0092, 0.2528, 0.9516], ["Ba", 0.6792, 0.3691, 0.4142], ["Ba", 0.6985, 0.5259, 0.1594], ["Zn", 0.5658, 0.854, 0.0862], ["O", 0.7099, 0.2747, 0.9208], ["Zn", 0.4146, 0.2386, 0.5809], ["O", 0.9205, 0.0382, 0.417], ["O", 0.4203, 0.6788, 0.2886], ["O", 0.8711, 0.6359, 0.1714], ["O", 0.3489, 0.3697, 0.645], ["O", 0.6448, 0.7508, 0.5484], ["Ba", 0.2045, 0.1192, 0.4843], ["Ba", 0.1503, 0.6091, 0.5614], ["O", 0.0958, 0.1693, 0.291], ["Zn", 0.2637, 0.5284, 0.9512], ["Ba", 0.4208, 0.3281, 0.0965], ["Zn", 0.7746, 0.8042, 0.5766], ["Zn", 0.332, 0.3483, 0.3657], ["Zn", 0.705, 0.4544, 0.69], ["Zn", 0.7039, 0.9908, 0.233], ["Zn", 0.7829, 0.7688, 0.1425], ["Zn", 0.2639, 0.745, 0.7856], ["O", 0.1582, 0.9453, 0.3867]]}, "run_times": ["r²SCAN and HSE06 on the channel's crystal in our DFT code (4 atoms): 11 s on 16 vCPUs (Intel Xeon).", "melt, quench and vibrations of the glass with PET-MAD, 6 runs (114 atoms): 1,185 to 1,468 s each on 4 vCPUs (AMD EPYC, Intel Xeon).", "r²SCAN relaxation of the glass in our DFT code, 6 runs (114 atoms): 325 to 1,140 s each on 16 vCPUs (Intel Xeon).", "levels of the glass in our DFT code, once with HSE06 and twice with dielectric-dependent PBE0, 6 runs (114 atoms): 638 to 1,813 s each on 16 vCPUs (Intel Xeon).", "melt and quench of the insulator on the channel with PET-MAD, 10 runs (297 atoms): 669 to 1,508 s each on 16 vCPUs (AMD EPYC, Intel Xeon).", "r²SCAN relaxation of the stack in our DFT code, 10 runs (387 atoms): 534 to 1,315 s each on 16 vCPUs (Intel Xeon)."]}